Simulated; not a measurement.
{"property": "hyperfine couplings of a paramagnetic defect, as ESR and ENDOR would see them", "host": "bixbyite In₂O₃", "formula": "In2O3", "defect": "an interstitial O", "symbol": "O_i", "charge": 1, "spin_S": "1/2", "method": "Every coupling is calculated by DFT, and not measured, in the plane-wave PAW program VASP 6.6.1 (a patched build), with the tensors as in Szász, Hornos, Marsman and Gali (Phys. Rev. B 88, 075202). Each is under its method's name: the screened hybrid HSE06; DD-PBE0, an unscreened hybrid with a share of 1/ε∞ = 0.232 of exact exchange (with ε∞ from r²SCAN in our DFT code); the meta-GGA r²SCAN; or the GGA PBEsol. With less exact exchange a trapped carrier tends to spread further. The cell has 160 sites, on r²SCAN's lattice from our DFT code, with the Γ point alone, a cutoff of 400 eV and the PAW files In_d and O. The starting structure and the spin came from an earlier search over sites, shapes and spins, in r²SCAN and HSE06 in our DFT code. HSE06 relaxed it at that spin, aiming at forces under 0.05 eV/Å. Each method was then made self-consistent at that one structure and spin, from HSE06's orbitals. The contact term includes VASP's perturbative term for the core's polarisation at O, which VASP finds with a GGA's potential in every method. It leaves out the frozen core's polarisation at In. The calculation is scalar-relativistic, with no spin–orbit coupling, and so has no g shift and no orbital term. It has no vibrations either. Nuclear spins, moments and abundances are from EasySpin's table, after Stone (IAEA INDC(NDS)-0658 and 0650).", "lab_check": "For nuclei other than transition-metal guests' own, the method passed its check against 73 measured couplings of 45 centres: HSE06's median error in a coupling's size was 7%, with 65 within 30%. DD-PBE0's was 7%, r²SCAN's 10% and PBEsol's 19%. HSE06's median error in 16 measured quadrupole couplings' sizes was 8%, and 58 of 71 centres had the point group of their source's model. Signs weren't checked, and many of the measured values were read from abstracts or from others' tables. Another 8 measured centres have no finished calculation.", "known_error": "In tests in HSE06 on a few centres, the largest coupling of the atom with the most spin changed by up to 7% in a cell twice as large (5 centres, in SiC, AlN, Si₃N₄ and HfO₂), by up to 3% with a higher cutoff and finer grids (9 centres), and by under 1% when relaxed further (10). In the first two of those tests, weaker couplings changed by up to 11% and 6%. All of those were at the Γ point. For five more centres in smaller cells of InGaZnO₄, In₂O₃ and ZnO, three of them at a mean-value point, the higher cutoff and finer grids changed none by over 4%. In narrower gaps the spin reaches further, and the errors are larger: for Se⁺ in Si, in PBEsol, 512 sites on a mesh changed the nearest Si's coupling by about 20%, and a weaker one by over a factor of two. Each PAW file was tested on a few small radicals or free ions, against all-electron X2C in PySCF in the same functional, with the coupling's operator by our own code. Each isotope below has VASP's error in a for the worst test with s-like spin, and for the worst with pure p or d spin, whose a comes from polarisation alone, where there was such a test. Those errors are percentages of the all-electron HSE06 value, and a positive one lies on the side away from zero. With p or d spin, much of r²SCAN's and PBEsol's difference from HSE06 in a is this error in the core's treatment, so b and the atoms' spins compare the functionals more fairly. The field gradients weren't tested in that way. Quadrupole couplings of B, Zn, Ga, Ge and In may be somewhat off. Searching 61 defects again, with three times the random moves, found a lower state at 7 of their 183 stable charges (4%).", "definitions": "Couplings are for H = S·A·I, with the state's whole spin S, and include the sign of the isotope's magnetic moment. The isotropic part a is the contact term. The axial part b is half of the dipolar principal value of largest size, so an axial tensor has a + 2b along its axis and a − b across it. At g = 2, 28.0 MHz splits a line by 1 mT. Vzz is the electric field gradient's principal value of largest size, and η is |Vxx − Vyy|/|Vzz|. In the methods other than HSE06, b and Vzz are from the principal values whose axes lie nearest to HSE06's. An atom's spin is the net spin, in electrons, of all the space that is nearer to it than to any other atom, so a vacancy's is shared among its neighbours. The parts by angular momentum are those within its PAW sphere, which misses much of a diffuse orbital and can take in some of a neighbour's. Places are in Å from the defect's middle. They and the axes are in the Cartesian frame of the primitive cell below. A small v is a vacancy.", "structure_in_HSE06": {"in_words": "One O lies 0.95 Å from a 4-fold site of O, with 1 O at 1.32 Å and 2 In at 2.18 to 2.32 Å. Of the host's other atoms, these have drawn apart: In–O from 2.21 to 3.05 Å.", "atoms_as_element_x_y_z_spin": ["O 0.00 0.00 0.00 0.55", "O -0.81 1.04 -0.13 0.39", "In 1.53 0.02 1.54 0.00", "In -1.37 -0.34 -1.84 0.00", "O -2.24 -1.34 -0.13 0.01", "O 0.21 -1.43 2.33 0.01", "O 2.39 1.34 -0.07 0.01", "O 2.46 -1.43 0.35 0.00", "O 0.17 0.97 -2.72 0.00", "In 1.02 2.41 -1.30 0.00", "O 0.16 1.35 2.67 0.00", "O 0.08 -1.84 -2.44 0.00"]}, "spin_on_all_atoms_by_element": {"HSE06": {"In": -0.01, "O": 1.0}, "DD-PBE0": {"In": -0.01, "O": 1.0}, "r²SCAN": {"In": -0.01, "O": 1.01}, "PBEsol": {"In": 0.0, "O": 1.0}}, "isotopes": {"¹⁷O": {"I": "5/2", "γ/2π_MHz/T": -5.774, "Q_barn": -0.0256, "natural_abundance_percent": 0.038, "tests_on_radicals": {"with s-like spin": {"all_electron_a_in_HSE06_MHz": -275, "VASP's_error_percent": {"HSE06": 3, "r²SCAN": 15, "PBEsol": 6}}, "with pure p spin": {"all_electron_a_in_HSE06_MHz": -58.8, "VASP's_error_percent": {"HSE06": 5, "r²SCAN": 69, "PBEsol": 19}}, "VASP's_error_in_b_in_HSE06_percent": 2}}, "¹¹⁵In": {"I": "9/2", "γ/2π_MHz/T": 9.386, "Q_barn": 0.77, "natural_abundance_percent": 95.71, "tests_on_radicals": {"with s-like spin": {"all_electron_a_in_HSE06_MHz": 3007, "VASP's_error_percent": {"HSE06": -3, "r²SCAN": 0, "PBEsol": 1}}, "with pure p spin": {"all_electron_a_in_HSE06_MHz": -489, "VASP's_error_percent": {"HSE06": -3, "r²SCAN": 2, "PBEsol": -2}}, "VASP's_error_in_b_in_HSE06_percent": 0}}}, "about_the_shells": "No symmetry was imposed on the runs. The approximate point group has those of the crystal's operations that keep the nearby atoms within 0.07 Å (0.2 Å in a flexible network, if its bonds match), and the main spins and their couplings within 15%, in HSE06 or on a mesh if one was run. Spins and tensors are averaged over it, since the supercell and its k-point often have less symmetry than the defect. Where they split like nuclei by more than that, the group found is too low. A shell is the nuclei of one element that lie about as far from the defect's middle and whose principal values match within about 5% of the largest, by symmetry or by chance. Its values are their mean, and its place, neighbours and axis are those of one of them. Only the defect's own atoms, those with the most spin and the most strongly coupled are given, and none that lies nearly as close to the defect's image in the next cell. The values are for one frozen structure, whose spin can be gathered on fewer atoms than ESR finds. A real centre that hops or tunnels between like distortions shows their average, and one on another of the host's sites may differ.", "approximate_point_group": "C1", "shells": [{"nucleus": "¹⁷O", "count": 1, "role": "the defect's own and the one with the most spin in HSE06", "place_Å": "0.00 0.00 0.00", "neighbours": "1 O at 1.32 Å and 2 In at 2.18 to 2.32 Å", "spin_on_each_atom": {"HSE06": 0.547, "DD-PBE0": 0.544, "r²SCAN": 0.512, "PBEsol": 0.472}, "spin_in_its_sphere_in_HSE06": {"s": 0.009, "p": 0.461}, "isotropic_a_MHz": {"HSE06": -47.9, "DD-PBE0": -45.4, "r²SCAN": -71.0, "PBEsol": -21.5}, "core's_part_of_a_in_HSE06_MHz": 80.4, "axial_b_MHz": {"HSE06": -96.6, "DD-PBE0": -96.1, "r²SCAN": -90.9, "PBEsol": -81.1}, "principal_values_in_HSE06_MHz": [-241, 50.1, 47.3], "axis_of_b_in_HSE06": "0.70 0.50 -0.50", "quadrupole_coupling_eQVzz/h_MHz": {"HSE06": 14.5, "DD-PBE0": 14.5, "r²SCAN": 14.0, "PBEsol": 12.7}, "η_in_HSE06": 0.87}, {"nucleus": "¹⁷O", "count": 1, "place_Å": "-0.81 1.04 -0.13", "from_the_nearest_atom_with_the_most_spin_Å": 1.32, "neighbours": "1 O at 1.32 Å and 2 In at 2.20 to 2.27 Å", "spin_on_each_atom": {"HSE06": 0.393, "DD-PBE0": 0.393, "r²SCAN": 0.371, "PBEsol": 0.356}, "spin_in_its_sphere_in_HSE06": {"s": 0.007, "p": 0.324}, "isotropic_a_MHz": {"HSE06": -35.2, "DD-PBE0": -33.3, "r²SCAN": -50.4, "PBEsol": -15.3}, "core's_part_of_a_in_HSE06_MHz": 57.2, "axial_b_MHz": {"HSE06": -70.7, "DD-PBE0": -70.5, "r²SCAN": -66.5, "PBEsol": -60.9}, "principal_values_in_HSE06_MHz": [-177, 37.5, 33.6], "axis_of_b_in_HSE06": "0.71 0.49 -0.51", "quadrupole_coupling_eQVzz/h_MHz": {"HSE06": -14.4, "DD-PBE0": -14.4, "r²SCAN": -14.5, "PBEsol": -13.8}, "η_in_HSE06": 0.84}, {"nucleus": "¹¹⁵In", "count": 1, "place_Å": "1.53 0.02 1.54", "from_the_nearest_atom_with_the_most_spin_Å": 2.18, "neighbours": "6 O at 2.08 to 2.26 Å", "spin_on_each_atom": {"HSE06": -0.003, "DD-PBE0": -0.002, "r²SCAN": -0.003, "PBEsol": -0.002}, "spin_in_its_sphere_in_HSE06": {"s": -0.002, "p": -0.003}, "isotropic_a_MHz": {"HSE06": -37.0, "DD-PBE0": -36.4, "r²SCAN": -45.9, "PBEsol": -43.9}, "axial_b_MHz": {"HSE06": -1.02, "DD-PBE0": -0.99, "r²SCAN": -1.43, "PBEsol": -1.14}, "principal_values_in_HSE06_MHz": [-39.1, -36.7, -35.3], "axis_of_b_in_HSE06": "0.43 -0.40 0.81", "quadrupole_coupling_eQVzz/h_MHz": {"HSE06": 222, "DD-PBE0": 221, "r²SCAN": 206, "PBEsol": 204}, "η_in_HSE06": 0.41}, {"nucleus": "¹¹⁵In", "count": 1, "place_Å": "-1.24 2.49 1.47", "from_the_nearest_atom_with_the_most_spin_Å": 3.15, "neighbours": "6 O at 2.08 to 2.21 Å", "spin_on_each_atom": {"HSE06": -0.001, "DD-PBE0": -0.001, "r²SCAN": -0.001, "PBEsol": -0.001}, "spin_in_its_sphere_in_HSE06": {"s": -0.001, "p": -0.002}, "isotropic_a_MHz": {"HSE06": -26.1, "DD-PBE0": -25.7, "r²SCAN": -35.0, "PBEsol": -33.4}, "axial_b_MHz": {"HSE06": -0.36, "DD-PBE0": -0.36, "r²SCAN": -0.23, "PBEsol": -0.28}, "principal_values_in_HSE06_MHz": [-26.8, -25.8, -25.7], "axis_of_b_in_HSE06": "0.82 0.23 -0.53", "quadrupole_coupling_eQVzz/h_MHz": {"HSE06": 165, "DD-PBE0": 165, "r²SCAN": 154, "PBEsol": 156}, "η_in_HSE06": 0.28}, {"nucleus": "¹¹⁵In", "count": 1, "place_Å": "-3.47 -2.79 -1.25", "from_the_nearest_atom_with_the_most_spin_Å": 4.62, "neighbours": "6 O at 2.12 to 2.24 Å", "spin_on_each_atom": {"HSE06": 0.0, "DD-PBE0": 0.0, "r²SCAN": 0.0, "PBEsol": 0.0}, "isotropic_a_MHz": {"HSE06": -6.39, "DD-PBE0": -6.22, "r²SCAN": -9.8, "PBEsol": -9.0}, "axial_b_MHz": {"HSE06": 0.17, "DD-PBE0": 0.18, "r²SCAN": 0.26, "PBEsol": 0.35}, "principal_values_in_HSE06_MHz": [-6.57, -6.54, -6.04], "axis_of_b_in_HSE06": "0.62 0.78 0.10", "quadrupole_coupling_eQVzz/h_MHz": {"HSE06": 145, "DD-PBE0": 144, "r²SCAN": 138, "PBEsol": 140}, "η_in_HSE06": 0.74}, {"nucleus": "¹¹⁵In", "count": 1, "place_Å": "1.02 2.41 -1.30", "from_the_nearest_atom_with_the_most_spin_Å": 2.92, "neighbours": "5 O at 2.07 to 2.20 Å", "spin_on_each_atom": {"HSE06": 0.001, "DD-PBE0": 0.002, "r²SCAN": 0.001, "PBEsol": 0.003}, "spin_in_its_sphere_in_HSE06": {"p": -0.001, "d": 0.002}, "isotropic_a_MHz": {"HSE06": -4.08, "DD-PBE0": -3.79, "r²SCAN": -8.54, "PBEsol": 0.4}, "axial_b_MHz": {"HSE06": 1.74, "DD-PBE0": 1.8, "r²SCAN": 1.82, "PBEsol": 2.25}, "principal_values_in_HSE06_MHz": [-6.07, -5.57, -0.61], "axis_of_b_in_HSE06": "0.59 0.73 -0.34", "quadrupole_coupling_eQVzz/h_MHz": {"HSE06": -136, "DD-PBE0": -136, "r²SCAN": -129, "PBEsol": -129}, "η_in_HSE06": 0.83}, {"nucleus": "¹¹⁵In", "count": 1, "place_Å": "3.84 2.37 1.28", "from_the_nearest_atom_with_the_most_spin_Å": 4.69, "neighbours": "6 O at 2.16 to 2.23 Å", "spin_on_each_atom": {"HSE06": 0.0, "DD-PBE0": 0.0, "r²SCAN": 0.0, "PBEsol": 0.001}, "isotropic_a_MHz": {"HSE06": -4.88, "DD-PBE0": -4.67, "r²SCAN": -7.77, "PBEsol": -6.43}, "axial_b_MHz": {"HSE06": 0.37, "DD-PBE0": 0.39, "r²SCAN": 0.6, "PBEsol": 0.81}, "principal_values_in_HSE06_MHz": [-5.34, -5.17, -4.14], "axis_of_b_in_HSE06": "0.65 0.31 0.69", "quadrupole_coupling_eQVzz/h_MHz": {"HSE06": 149, "DD-PBE0": 149, "r²SCAN": 140, "PBEsol": 143}, "η_in_HSE06": 0.3}, {"nucleus": "¹¹⁵In", "count": 1, "place_Å": "0.95 -2.78 3.85", "from_the_nearest_atom_with_the_most_spin_Å": 4.85, "neighbours": "6 O at 2.13 to 2.25 Å", "spin_on_each_atom": {"HSE06": 0.0, "DD-PBE0": 0.0, "r²SCAN": 0.0, "PBEsol": 0.001}, "isotropic_a_MHz": {"HSE06": -4.25, "DD-PBE0": -4.03, "r²SCAN": -8.57, "PBEsol": -7.2}, "axial_b_MHz": {"HSE06": 0.53, "DD-PBE0": 0.55, "r²SCAN": 0.76, "PBEsol": 0.92}, "principal_values_in_HSE06_MHz": [-4.85, -4.72, -3.19], "axis_of_b_in_HSE06": "0.28 -0.64 0.72", "quadrupole_coupling_eQVzz/h_MHz": {"HSE06": -76.4, "DD-PBE0": -76.3, "r²SCAN": -72.4, "PBEsol": -74.4}, "η_in_HSE06": 0.7}], "agreement_between_methods": {"about": "Each is against HSE06. The overlap is 1 − Σ|s − s′|/Σ(|s| + |s′|) over all atoms, and is 1 where their spins are the same. The counts and the mean are over the shells above that have a principal value of 5 MHz or more in HSE06, and the mean is of the changes' sizes, in the principal value whose axis lies nearest to that of HSE06's largest. DD-PBE0 has nearly HSE06's share of exact exchange in this host, so their agreement is little test.", "DD-PBE0": {"overlap_of_the_atoms'_spins": 1.0, "shells_with_the_same_sign_of_a": "7 of 7", "same_strongest_shell": true, "mean_change_in_the_largest_principal_value_percent": 2}, "r²SCAN": {"overlap_of_the_atoms'_spins": 0.94, "shells_with_the_same_sign_of_a": "7 of 7", "same_strongest_shell": true, "mean_change_in_the_largest_principal_value_percent": 37}, "PBEsol": {"overlap_of_the_atoms'_spins": 0.89, "shells_with_the_same_sign_of_a": "6 of 7", "same_strongest_shell": true, "mean_change_in_the_largest_principal_value_percent": 33}}, "host_crystal": {"space_group": "Ia-3", "primitive_cell_Å": ["5.0785 5.0785 5.0785", "5.0785 -5.0785 -5.0785", "-5.0785 5.0785 -5.0785"], "supercell_matrix": [[-1, 1, 0], [-1, -1, -2], [-1, -2, -1]], "nearest_image_Å": 14.4}, "run_times": ["a rough start in PBEsol or PBEsol+U, an HSE06 relaxation, and the couplings in HSE06 and then in the three other methods, in VASP (161 atoms): 5,504 s on 32 vCPUs (Intel Xeon)."]}